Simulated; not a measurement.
{"material": "amorphous Si₉₁La₉ oxide", "nominal_atomic_percent": {"La": 3.05, "O": 66.16, "Si": 30.8}, "how_its_cells_were_made": "The learned potential PET-MAD-S 1.6 cooled 6 melts of about 100 atoms (starting temperature 4000 to 4400 K) at 88 to 97 K/ps, with its pressure corrected to DFT's, to 45% of their starting temperature, and then to 300 K in a few ps. VASP, in r²SCAN+rVV10 without spin, then relaxed each glass's atoms and volume at 0 K. Springs kept the hot anions from pairing. So fast a quench leaves more disorder than a real glass has, and the composition may really crystallise or unmix.", "cell": "Number 6 of 6. One cell's values scatter about the glass's.", "atoms_in_the_cell": {"La": 2, "O": 65, "Si": 31}, "structure": {"method": "A learned potential's quench, last relaxed in r²SCAN+rVV10 by our DFT code.", "cubic_cell_side_angstrom": 11.208, "positions_angstrom": {"La": [[9.61, 4.89, 4.32], [1.03, 7.71, 4.69]], "O": [[4.6, 6.26, 1.56], [3.09, 8.87, 8.58], [1.81, 3.05, 5.04], [2.25, 10.32, 6.38], [5.03, 10.12, 10.13], [3.28, 3.98, 0.77], [5.98, 0.95, 0.24], [1.98, 3.84, 7.5], [8.21, 10.95, 1.06], [7.93, 4.98, 6.94], [3.95, 6.48, 7.6], [5.49, 2.2, 4.99], [2.83, 2.64, 9.7], [10.62, 7.1, 3.14], [1.43, 2.15, 0.77], [11.1, 10.74, 7.77], [5.66, 10.11, 1.72], [2.17, 6.35, 0.73], [10.38, 8.77, 5.4], [6.59, 2.87, 7.33], [4.12, 2.13, 7.35], [4.01, 6.48, 4.14], [5.6, 10.18, 4.66], [5.74, 8.09, 3.16], [7.77, 9.53, 5.9], [3.5, 8.05, 5.82], [3.56, 9.8, 3.12], [1.64, 0.26, 2.61], [5.52, 9.4, 7.42], [7.83, 3.67, 9.47], [9.27, 4.69, 0.13], [7.55, 7.42, 7.72], [3.55, 4.91, 5.8], [5.43, 7.63, 9.45], [8.69, 6.99, 1.43], [8.18, 2.27, 0.52], [8.58, 8.77, 3.46], [4.13, 1.17, 3.03], [6.81, 1.25, 2.74], [6.51, 5.72, 3.19], [10.14, 9.19, 1.37], [10.87, 6.65, 0.01], [7.35, 9.31, 9.39], [8.21, 3.87, 2.95], [10.38, 3.16, 5.39], [0.48, 0.81, 5.48], [8.42, 6.98, 5.35], [8.5, 6.9, 10.05], [9.72, 8.68, 8.51], [1.53, 6.62, 9.41], [1.03, 4.37, 10.65], [0.16, 2.28, 3.18], [6.24, 0.46, 6.71], [5.49, 3.43, 2.71], [0.97, 5.54, 5.46], [5.87, 6.46, 5.91], [9.96, 10.63, 10.29], [5.94, 5.15, 8.59], [1.33, 8.07, 7.22], [10.63, 0.59, 1.31], [1.74, 1.25, 7.82], [0.76, 9.13, 9.7], [6.79, 4.46, 0.73], [3.51, 11.15, 0.78], [4.01, 5.67, 10.21]], "Si": [[10.67, 9.87, 9.06], [8.31, 8.08, 8.96], [1.06, 5.97, 10.82], [2.03, 4.39, 5.95], [2.71, 2.51, 8.08], [3.2, 0.01, 2.38], [5.75, 9.15, 9.05], [7.31, 1.07, 1.19], [5.05, 10.84, 0.36], [2.16, 3.25, 11.05], [4.8, 6.24, 8.93], [6.29, 10.16, 6.15], [5.54, 1.91, 6.58], [9.31, 6.3, 0.1], [9.54, 8.03, 2.36], [1.63, 8.09, 8.85], [4.21, 6.42, 5.88], [7.09, 4.15, 8.12], [0.38, 2.29, 4.81], [6.79, 4.35, 2.38], [7.98, 3.74, 11.09], [1.06, 0.18, 6.85], [8.83, 8.6, 5.06], [5.16, 6.6, 3.05], [7.36, 6.45, 6.48], [9.75, 10.62, 0.7], [5.19, 9.56, 3.2], [2.79, 8.91, 6.97], [5.48, 1.98, 3.4], [3.6, 5.56, 0.55], [0.66, 1.36, 1.94]]}}, "density": {"method": "The volume that VASP's r²SCAN+rVV10 gave after the learned potential's quench.", "known_error": "It was 4% from the measured density (root mean square) in 45 oxide glasses and dense films.", "g_per_cm3": 2.58}, "thermal_conductivity": {"method": "Calculated by the harmonic theory of Allen and Feldman, in r²SCAN+rVV10 without spin, by our plane-wave PAW DFT code. That relaxed the cell's atoms again at its volume, to 0.003 eV/Å, and found its force constants by perturbation theory, at 500 eV and Γ. They were interpolated to 4×4×4 wavevectors, with the long-ranged forces of the Born charges. A mode's diffusivity sums its couplings to the others by the heat flux, and we gave that sum's delta function a Gaussian's standard deviation of 1.5 meV, which is four spacings of the lower half of the modes. The modes have Bose–Einstein statistics, and the structure is frozen at every temperature. Anharmonicity, the long free paths of sound waves, any electrons' heat and a film's interfaces are left out.", "known_error": "It usually reads low, and it failed its check on films. For about 55 bulk oxide glasses at room temperature, it gave a median 0.8 of the measured value, and 0.65 to 1.1 for eight in ten. About a quarter of those were measured as diffusivities, which we multiplied by our own heat capacities. For 19 oxide and nitride films the median was 0.8 too, but that range was 0.5 to 1.6, and it predicted the changes between one laboratory's films no better than assuming none. In–Zn and In–Ga–Zn oxides read 0.45 to 0.75, and no oxide of Hf or Zr could be checked. Other temperatures are nearly unchecked, and the cold values can be much lower still, as Si₃N₄'s was at 100 K.", "at_300_k_w_per_m_k": 0.961, "along_x_y_and_z_at_300_k_w_per_m_k": [0.735, 1.06, 1.09], "by_temperature_w_per_m_k": {"100 K": 0.473, "150 K": 0.663, "200 K": 0.794, "250 K": 0.89, "300 K": 0.961, "400 K": 1.06, "500 K": 1.12, "600 K": 1.16}}, "dielectric_response": {"method": "Perturbation theory in r²SCAN+rVV10 by our DFT code, on a shifted 2×2×2 mesh, with the ions' part from the harmonic modes at Γ. One soft mode can dominate that part in a cell.", "known_error": "These weren't themselves checked against measurements. In 356 oxide cells both constants were a median 2% above those of a method in VASP, whose static constant erred by about 25% against measured oxides. That one was 1.6 to 1.8 times too high for five of nine films with much La or Zr, and only 0.4 to 0.6 of the four highest measured constants, those of Nb₂O₅, SrTa₂O₆, LaLuO₃ and a bismuth borate.", "electronic_dielectric_constant": 2.32, "static_dielectric_constant": 4.95, "mean_born_charges_e": {"La": 3.65, "O": -1.67, "Si": 3.27}}, "run_times": ["r²SCAN+rVV10 relaxation, perturbation theory with a field and Allen–Feldman sums in our DFT code (98 atoms): 481 s on 16 vCPUs (AMD EPYC)."]}